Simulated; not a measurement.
{"material": "HfMo₂ on 6H-SiC(0001)", "family": "contacts to silicon carbide", "design": {"semiconductor": "6H-SiC", "face": "(0001)", "contact": "HfMo2"}, "name": "HfMo₂ on 6H-SiC(0001)", "semiconductor": "6H-SiC", "semiconductor_face": "(0001)", "contact": "HfMo2", "contact_structure": "relaxed from COD 1522747", "contact_space_group": "Fd-3m", "spin": "none, so any magnetic order is left out", "terminating_element": null, "segregated_element": null, "method": "Periodic cells of alternating semiconductor and contact, each with two interfaces and its own orientation of the contact, which takes the strain. The learned potential PET-MAD chose each cell's endings and arrangement. Our DFT code then relaxed all but the semiconductor's middle in r²SCAN (PAW, 480 eV). A barrier joins r²SCAN's Fermi level to the bulk's HSE06 band edges through the electrostatic potential in that middle, with spin–orbit coupling in the valence edge. It is the named face's, and the interface energy is the mean of that face's and the opposite one's. The interface energy is against the bulk semiconductor and the strained contact, whose strain energy is the learned potential's, at the chemical potentials given, which are in the middle of any range that is left free, and against the pure element for any added atoms. That with no reservoir has each cell at the potentials that favour it least, of those that the two crystals allow. A relaxation has settled once its forces are under 0.12 eV/Å and the next step promises under 0.03 eV, or once they are under 0.35 eV/Å and two steps have gained under 0.03 eV.", "check_against_measurements": {"summary": "This method failed its comparison with measurements on such contacts. Against 8 published barriers of cleanly laid or reacted contacts on bare 6H-SiC, it was 0.39 eV off (root mean square), and 0.18 eV too high on average. Seven more, on oxygen-covered 3C-SiC, were 0.71 eV too low. Over all 15, the difference between two contacts was 0.51 eV off, which is worse than the 0.41 eV of predicting none, and had the right sign in only 12 of 23 pairs that differ by 0.2 eV or more. Most compounds, and interface energies, are unchecked. The calculated gaps are 0.11 to 0.14 eV under the measured ones in Hara's thesis (Kyoto University). So these values are this method's, and aren't known to be a real contact's.", "properties": {}}, "notes": ["with one cell, the barrier is that of the arrangement found, and another search could give a different one", "on this polar face the barrier is rough, as the potential's slope in the semiconductor's middle is followed in a straight line to the face", "every interface is clean and at 0 K; the search lets the outer 3 to 4 Å of each crystal mix, which for a reactive metal can take up most or all of the contact, as that may be only 11 Å thick", "the search is short and can miss the lowest arrangement, and the barriers have no image lowering or band bending", "the k-mesh is shifted to leave out the zone's centre, so states at a band's very edge aren't sampled; a negative barrier means that the Fermi level lies in the band, and its size is rough", "VASP supplied the band edges' small steps from the k-mesh to the true extrema, and the spin–orbit shift", "the search could add or remove outer atoms, so the element that meets the contact needn't be the one that usually ends this face"], "electron_barrier_eV": 0.73, "hole_barrier_eV": 2.18, "hse06_band_gap_eV": 2.91, "interface_energy_J_per_m2": 0.58, "interface_energy_with_no_reservoir_J_per_m2": 0.89, "values_are": "means over the cells", "cells_without_a_result": 0, "barrier_standard_error_eV": 0.27, "barrier_standard_error_is": "from the 0.27 eV by which such a contact's cells usually scatter", "chemical_potentials_against_the_elements_eV": {"Si": -0.36, "C": -0.36, "Hf": -0.25, "Mo": -0.13}, "cells": [{"contact_face": "(111)", "contact_strains_percent": [-0.2, -0.2], "area_angstrom2": 24.6, "formula": "C24Hf7Mo12Si26", "electron_barrier_eV": 0.73, "hole_barrier_eV": 2.18, "interface_energy_J_per_m2": 0.58, "rough_electron_barrier_at_the_opposite_face_eV": 1.39, "k_mesh": [6, 6, 1], "largest_force_eV_per_angstrom": 0.05, "relaxation_settled": true, "thickest_mixed_layer_angstrom": 0.0, "contact_atoms": 19, "contact_atoms_over_3.6_angstrom_from_the_semiconductors": 12, "structure_from_the_learned_potential": {"lattice_angstrom": [[0.0, 5.329, 0.0], [-4.615, -2.664, 0.0], [1.531, 0.88, 35.193]], "species": ["Mo", "Mo", "Mo", "Hf", "Si", "Si", "C", "C", "C", "Si", "Si", "Si", "C", "C", "C", "Si", "Si", "Si", "C", "C", "C", "Si", "Si", "Si", "C", "C", "C", "Si", "Si", "Si", "C", "C", "C", "Si", "Si", "Si", "C", "C", "C", "Si", "Si", "Si", "C", "C", "C", "Si", "Si", "Si", "C", "C", "C", "Si", "Si", "Si", "Hf", "Mo", "Hf", "Mo", "Mo", "Mo", "Hf", "Mo", "Hf", "Mo", "Mo", "Mo", "Hf", "Mo", "Hf"], "cartesian_positions_angstrom": [[-2.318, 3.095, -11.739], [-2.314, 0.455, -11.737], [-4.601, 1.773, -11.736], [-0.003, 1.777, -10.202], [-1.545, -0.89, -9.721], [-3.078, 1.777, -9.716], [-0.0, 1.776, -7.889], [-1.539, -0.889, -7.846], [-3.078, 1.776, -7.845], [-0.002, 0.031, -7.241], [-3.105, -0.016, -7.24], [-1.511, 2.648, -7.24], [-3.078, -0.0, -5.346], [-0.002, -0.0, -5.347], [-1.54, 2.664, -5.347], [-0.001, 1.776, -4.718], [-1.539, 4.441, -4.718], [-3.078, 1.776, -4.718], [0.0, 1.776, -2.831], [-1.538, 4.441, -2.831], [-3.077, 1.776, -2.831], [-1.538, 0.888, -2.204], [-3.077, -1.776, -2.204], [0.0, 3.553, -2.204], [-1.538, 0.888, -0.317], [-3.077, -1.776, -0.317], [0.0, 3.553, -0.317], [-3.077, 0.0, 0.314], [0.0, 0.0, 0.314], [-1.538, 2.664, 0.314], [-3.077, 0.0, 2.206], [0.0, 0.0, 2.206], [-1.538, 2.664, 2.206], [-1.538, 0.888, 2.831], [-3.077, -1.776, 2.831], [0.0, 3.553, 2.831], [-1.536, 0.888, 4.725], [-3.078, -1.777, 4.725], [-0.0, 3.555, 4.725], [0.002, 1.781, 5.344], [-1.543, 4.44, 5.344], [-3.073, 1.773, 5.344], [-3.071, 1.772, 7.244], [-1.547, 4.44, 7.244], [-4.613, -0.879, 7.244], [-4.615, 2.666, 7.828], [-1.538, 2.666, 7.867], [-3.077, 0.002, 7.891], [-4.617, 2.666, 9.703], [-1.54, 2.666, 9.778], [-3.079, 0.002, 9.823], [-0.04, 1.724, 10.391], [-1.474, 4.435, 10.392], [-3.106, 1.838, 10.392], [-3.076, 0.0, 12.334], [-1.536, 2.664, 12.35], [-4.613, 2.666, 13.032], [-0.015, 2.664, 14.722], [-2.296, 3.975, 14.721], [-2.294, 1.346, 14.722], [-4.614, 2.662, 16.347], [-3.077, -0.005, 16.916], [-1.538, 2.661, 17.434], [-1.539, -0.008, 19.069], [-3.845, 1.323, 19.069], [-3.847, -1.339, 19.07], [-1.539, 2.658, 20.697], [-0.004, 5.319, 21.229], [-3.078, -0.009, 21.782]]}, "structure_relaxed_in_r2scan": {"lattice_angstrom": [[0.0, 5.329, 0.0], [-4.615, -2.664, 0.0], [1.534, 0.882, 35.16]], "species": ["Mo", "Mo", "Mo", "Hf", "Si", "Si", "C", "C", "C", "Si", "Si", "Si", "C", "C", "C", "Si", "Si", "Si", "C", "C", "C", "Si", "Si", "Si", "C", "C", "C", "Si", "Si", "Si", "C", "C", "C", "Si", "Si", "Si", "C", "C", "C", "Si", "Si", "Si", "C", "C", "C", "Si", "Si", "Si", "C", "C", "C", "Si", "Si", "Si", "Hf", "Mo", "Hf", "Mo", "Mo", "Mo", "Hf", "Mo", "Hf", "Mo", "Mo", "Mo", "Hf", "Mo", "Hf"], "cartesian_positions_angstrom": [[-2.315, 3.101, -11.696], [-2.31, 0.453, -11.694], [-4.608, 1.775, -11.693], [-0.0, 1.777, -10.203], [-1.542, -0.891, -9.702], [-3.078, 1.776, -9.701], [-0.001, 1.777, -7.904], [-1.539, -0.889, -7.84], [-3.077, 1.776, -7.84], [-0.001, 0.029, -7.244], [-3.102, -0.015, -7.243], [-1.514, 2.65, -7.242], [-3.079, -0.0, -5.344], [-0.001, 0.001, -5.344], [-1.538, 2.664, -5.343], [-0.001, 1.776, -4.719], [-1.539, 4.441, -4.722], [-3.078, 1.777, -4.722], [0.0, 1.776, -2.831], [-1.538, 4.441, -2.831], [-3.077, 1.776, -2.831], [-1.538, 0.888, -2.204], [-3.077, -1.776, -2.204], [0.0, 3.553, -2.204], [-1.538, 0.888, -0.317], [-3.077, -1.776, -0.317], [0.0, 3.553, -0.317], [-3.077, 0.0, 0.314], [0.0, 0.0, 0.314], [-1.538, 2.664, 0.314], [-3.077, 0.0, 2.206], [0.0, 0.0, 2.206], [-1.538, 2.664, 2.206], [-1.538, 0.888, 2.831], [-3.077, -1.776, 2.831], [0.0, 3.553, 2.831], [-1.536, 0.887, 4.723], [-3.079, -1.779, 4.722], [-0.001, 3.554, 4.723], [0.002, 1.781, 5.345], [-1.544, 4.439, 5.345], [-3.073, 1.771, 5.345], [-3.071, 1.768, 7.239], [-1.547, 4.438, 7.239], [-4.612, -0.88, 7.239], [-4.615, 2.664, 7.829], [-1.538, 2.664, 7.862], [-3.077, -0.001, 7.901], [-4.615, 2.663, 9.686], [-1.538, 2.664, 9.764], [-3.077, -0.002, 9.824], [-0.043, 1.714, 10.405], [-1.463, 4.434, 10.406], [-3.108, 1.843, 10.404], [-3.077, 0.0, 12.339], [-1.54, 2.66, 12.348], [-4.619, 2.666, 13.11], [-0.018, 2.664, 14.741], [-2.304, 3.983, 14.743], [-2.3, 1.349, 14.742], [-4.617, 2.665, 16.36], [-3.078, 0.004, 16.934], [-1.54, 2.668, 17.457], [-1.543, -0.001, 19.098], [-3.848, 1.33, 19.098], [-3.848, -1.331, 19.102], [-1.543, 2.659, 20.754], [-0.007, 5.322, 21.285], [-3.082, -0.006, 21.828]]}}], "notes_on_the_results": {"notes": ["the search could add or remove atoms at the chemical potentials given, as if from a reservoir, and the interface energy includes what that gained; had the two crystals been their only source, with pure elements left over, the same cells would give 0.89 J/m², or less if those elements reacted in turn"]}, "run_times": ["structure search with the learned potential PET-MAD (69 atoms): 373 s on 16 vCPUs (Intel Xeon).", "r²SCAN relaxation in our DFT code (69 atoms): 94 s on 16 vCPUs (AMD EPYC).", "r²SCAN single point in our DFT code (69 atoms): 139 s on 16 vCPUs (Intel Xeon)."]}